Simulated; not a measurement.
{"series": "on hydroxylated rutile SnO₂(110), with 4.7 terminal OH and 4.7 bridging OH per nm²: first a precursor of Sn binds at O–H and loses NMe₂ as HNMe₂; and in this step H₂O replaces the grafted group's NMe₂ with OH, releasing HNMe₂", "what_changes": "the rest of the precursor", "about": "These values are gathered from the members' own records, and the series may have further members that aren't given here. A pair of members is compared in the methods that have both. The methods disagree on it if two put it in opposite orders, each by more than any stated margin, and it's otherwise too close to tell if one is within that margin. Signs are counted likewise. A percentage is null where the mean size is within the margin. Agreement between methods doesn't show that they're right.", "quantities": [{"quantity": "the barrier from the lowest earlier minimum on the surface to the saddle, in eV", "methods_and_checks": ["Plane-wave PAW DFT on slabs in the DFT code, with no zero-point terms. A learned potential proposed the structures, r²SCAN+rVV10 converged them, and any other method is a single point on those. This sort of step missed our check against measurements. Against 4 measured apparent activation energies, of silanes with silica's OH and of water with Al–CH₃, with zero-point terms added, r²SCAN+rVV10 was off by 0.27 eV on average (31% of their mean size), and too low in 2. On the same structures the error was 0.26 eV (30%) in HSE06-D3(BJ), 0.28 eV (33%) in rev-vdW-DF2, 0.48 eV (56%) in RPBE. Of 5 differences over 0.3 eV between those cases, r²SCAN+rVV10 had the right sign in 3, and was off by 0.45 eV (55%) on average. One reference was measured in supercritical CO₂, and one is our slope through two measured rates. No barrier of a metal precursor, or on a nitride, was checked. As a rough test of energies, one molecule's ligand exchanges in r²SCAN+rVV10 released this share of a whole cycle's measured heat, which includes the film's condensation: 72% for Al₂O₃. RPBE has no dispersion term, so can put a state that dispersion binds, as it does a large adsorbed molecule, far too high. The methods' agreement is therefore also counted without it."], "members": [{"member": "Sn(NMe₂)₄", "note": "Its own record lists a doubt. It counts from a metastable form of the surface, which other members may not.", "r²SCAN+rVV10": 0.88, "HSE06-D3(BJ)": 1.02, "rev-vdW-DF2": 0.94, "RPBE": 0.98}, {"member": "Sn(iPr)(NMe₂)₃", "note": "Its own record lists a doubt.", "r²SCAN+rVV10": 0.38, "HSE06-D3(BJ)": 0.52, "rev-vdW-DF2": 0.39, "RPBE": 0.59}, {"member": "Sn(tBu)(NMe₂)₃", "note": "Its own record lists a doubt.", "r²SCAN+rVV10": 0.54, "rev-vdW-DF2": 0.44, "RPBE": 0.57}, {"member": "SnMe(NMe₂)₃", "note": "The path rises with no saddle."}]}, {"quantity": "the largest rise on the whole way from the reactants to the products, any desorption included, in eV", "methods_and_checks": ["Plane-wave PAW DFT on slabs in the DFT code, with no zero-point terms. A learned potential proposed the structures, r²SCAN+rVV10 converged them, and any other method is a single point on those. This sort of step missed our check against measurements. Against 4 measured apparent activation energies, of silanes with silica's OH and of water with Al–CH₃, with zero-point terms added, r²SCAN+rVV10 was off by 0.27 eV on average (31% of their mean size), and too low in 2. On the same structures the error was 0.26 eV (30%) in HSE06-D3(BJ), 0.28 eV (33%) in rev-vdW-DF2, 0.48 eV (56%) in RPBE. Of 5 differences over 0.3 eV between those cases, r²SCAN+rVV10 had the right sign in 3, and was off by 0.45 eV (55%) on average. One reference was measured in supercritical CO₂, and one is our slope through two measured rates. No barrier of a metal precursor, or on a nitride, was checked. As a rough test of energies, one molecule's ligand exchanges in r²SCAN+rVV10 released this share of a whole cycle's measured heat, which includes the film's condensation: 72% for Al₂O₃. RPBE has no dispersion term, so can put a state that dispersion binds, as it does a large adsorbed molecule, far too high. The methods' agreement is therefore also counted without it."]}, {"quantity": "the saddle's energy from the gas, in eV", "methods_and_checks": ["Plane-wave PAW DFT on slabs in the DFT code, with no zero-point terms. A learned potential proposed the structures, r²SCAN+rVV10 converged them, and any other method is a single point on those. This sort of step missed our check against measurements. Against 4 measured apparent activation energies, of silanes with silica's OH and of water with Al–CH₃, with zero-point terms added, r²SCAN+rVV10 was off by 0.27 eV on average (31% of their mean size), and too low in 2. On the same structures the error was 0.26 eV (30%) in HSE06-D3(BJ), 0.28 eV (33%) in rev-vdW-DF2, 0.48 eV (56%) in RPBE. Of 5 differences over 0.3 eV between those cases, r²SCAN+rVV10 had the right sign in 3, and was off by 0.45 eV (55%) on average. One reference was measured in supercritical CO₂, and one is our slope through two measured rates. No barrier of a metal precursor, or on a nitride, was checked. As a rough test of energies, one molecule's ligand exchanges in r²SCAN+rVV10 released this share of a whole cycle's measured heat, which includes the film's condensation: 72% for Al₂O₃. RPBE has no dispersion term, so can put a state that dispersion binds, as it does a large adsorbed molecule, far too high. The methods' agreement is therefore also counted without it."], "members": [{"member": "Sn(NMe₂)₄", "note": "Its own record lists a doubt. It counts from a metastable form of the surface, which other members may not.", "r²SCAN+rVV10": 0.06, "HSE06-D3(BJ)": 0.27, "rev-vdW-DF2": 0.18, "RPBE": 0.71}, {"member": "Sn(iPr)(NMe₂)₃", "note": "Its own record lists a doubt.", "r²SCAN+rVV10": -0.32, "HSE06-D3(BJ)": -0.13, "rev-vdW-DF2": -0.26, "RPBE": 0.33}, {"member": "Sn(tBu)(NMe₂)₃", "note": "Its own record lists a doubt.", "r²SCAN+rVV10": -0.18, "HSE06-D3(BJ)": 0.0, "rev-vdW-DF2": -0.14, "RPBE": 0.4}, {"member": "SnMe(NMe₂)₃", "note": "The path rises with no saddle."}], "agreement": {"margin": 0.03, "all methods but RPBE": {"on_each_member's_sign": {"agree": 2, "disagree": 0, "too_close_to_tell": 1}, "on_each_pair's_order": {"agree": 3, "disagree": 0}}, "all methods": {"on_each_member's_sign": {"agree": 1, "disagree": 2}, "on_each_pair's_order": {"agree": 3, "disagree": 0}}, "HSE06-D3(BJ) against r²SCAN+rVV10": {"on_each_member's_sign": {"agree": 2, "disagree": 0, "too_close_to_tell": 1}, "on_each_pair's_order": {"agree": 3, "disagree": 0}, "mean_difference": 0.193, "mean_absolute_difference_as_percent_of_the_mean_size": 103.6, "mean_absolute_difference_in_changes_between_members_as_percent_of_their_mean_size": 7.9}, "rev-vdW-DF2 against r²SCAN+rVV10": {"on_each_member's_sign": {"agree": 3, "disagree": 0}, "on_each_pair's_order": {"agree": 3, "disagree": 0}, "mean_difference": 0.0733, "mean_absolute_difference_as_percent_of_the_mean_size": 39.3, "mean_absolute_difference_in_changes_between_members_as_percent_of_their_mean_size": 21.1}, "RPBE against r²SCAN+rVV10": {"on_each_member's_sign": {"agree": 1, "disagree": 2}, "on_each_pair's_order": {"agree": 3, "disagree": 0}, "mean_difference": 0.627, "mean_absolute_difference_as_percent_of_the_mean_size": 335.7, "mean_absolute_difference_in_changes_between_members_as_percent_of_their_mean_size": 18.4}}}, {"quantity": "the adsorption energy, in eV", "methods_and_checks": ["Plane-wave PAW DFT on slabs in the DFT code, with no zero-point terms. A learned potential proposed the structures, r²SCAN+rVV10 converged them, and any other method is a single point on those. This sort of step missed our check against measurements. Against 4 measured apparent activation energies, of silanes with silica's OH and of water with Al–CH₃, with zero-point terms added, r²SCAN+rVV10 was off by 0.27 eV on average (31% of their mean size), and too low in 2. On the same structures the error was 0.26 eV (30%) in HSE06-D3(BJ), 0.28 eV (33%) in rev-vdW-DF2, 0.48 eV (56%) in RPBE. Of 5 differences over 0.3 eV between those cases, r²SCAN+rVV10 had the right sign in 3, and was off by 0.45 eV (55%) on average. One reference was measured in supercritical CO₂, and one is our slope through two measured rates. No barrier of a metal precursor, or on a nitride, was checked. As a rough test of energies, one molecule's ligand exchanges in r²SCAN+rVV10 released this share of a whole cycle's measured heat, which includes the film's condensation: 72% for Al₂O₃. RPBE has no dispersion term, so can put a state that dispersion binds, as it does a large adsorbed molecule, far too high. The methods' agreement is therefore also counted without it."]}, {"quantity": "the reaction energy, in eV", "methods_and_checks": ["Plane-wave PAW DFT on slabs in the DFT code, with no zero-point terms. A learned potential proposed the structures, r²SCAN+rVV10 converged them, and any other method is a single point on those. This sort of step missed our check against measurements. Against 4 measured apparent activation energies, of silanes with silica's OH and of water with Al–CH₃, with zero-point terms added, r²SCAN+rVV10 was off by 0.27 eV on average (31% of their mean size), and too low in 2. On the same structures the error was 0.26 eV (30%) in HSE06-D3(BJ), 0.28 eV (33%) in rev-vdW-DF2, 0.48 eV (56%) in RPBE. Of 5 differences over 0.3 eV between those cases, r²SCAN+rVV10 had the right sign in 3, and was off by 0.45 eV (55%) on average. One reference was measured in supercritical CO₂, and one is our slope through two measured rates. No barrier of a metal precursor, or on a nitride, was checked. As a rough test of energies, one molecule's ligand exchanges in r²SCAN+rVV10 released this share of a whole cycle's measured heat, which includes the film's condensation: 72% for Al₂O₃. RPBE has no dispersion term, so can put a state that dispersion binds, as it does a large adsorbed molecule, far too high. The methods' agreement is therefore also counted without it."]}]}